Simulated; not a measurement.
{"formula": "Ni2(SeO3)(SeO4)", "space_group": "Cm", "property": "altermagnetism and spin splitting", "method": {"name": "r²SCAN+U+rVV10 (U = 2.4 eV on Ni)", "program": "dft", "known_error": "Its classing of a given order agreed with a second analysis for all 137 antiferromagnets in our tests, and r²SCAN overstated the largest splitting by 40% in the one metal that we set against photoemission (Yang et al., arXiv:2405.12575)."}, "notes": ["These values belong to the calculated collinear order, which may well not be the real one, and another order would have others.", "The remaining notes are on the crystal's structure and ground state.", "In our tests on oxides of divalent Mn or Ni, the gap in r²SCAN with a U was mostly too narrow, by up to 1.8 eV.", "r²SCAN+U+rVV10 can choose the wrong magnetic order, or give one to a crystal that really has none."], "structure": {"cell": {"a": 5.786, "b": 8.47, "c": 6.969, "beta": 94.07}, "sites": [["Ni", "4b", 0, 0.1882, 0], ["Se", "2a", 0.2399, 0, 0.2815], ["Se", "2a", 0.755, 0, 0.7218], ["O", "2a", 0.041, 0, 0.7846], ["O", "2a", 0.6744, 0, 0.498], ["O", "2a", 0.9586, 0, 0.1792], ["O", "4b", 0.1822, 0.3361, 0.8378], ["O", "4b", 0.3143, 0.1614, 0.1509]], "relaxed_in": "r²SCAN+U+rVV10 (U = 2.4 eV on Ni)", "starting_structure": "a calculated one from the Alexandria database"}, "values": {"is_altermagnet": true, "largest_spin_moment_within_a_sphere_μB": 1.69, "wave_type": "d", "mean_splitting_in_the_top_1_eV_of_filled_states_eV": 0.054, "mean_splitting_in_the_bottom_1_eV_of_empty_states_eV": 0.057, "largest_splitting_in_those_filled_states_eV": 0.327, "is_clearly_below_other_sorts_of_order": false, "best_other_order_less_best_altermagnet_meV_per_magnetic_atom": 0.0}, "ground_state": {"method": "r²SCAN+U+rVV10", "program": "dft", "energy_above_hull_meV_per_atom": 147, "magnetic_order": "antiferromagnetic"}, "notes_on_the_results": {"notes": ["In the calculated order, spins are opposed in all of the Ni–Ni pairs at 3.08 Å and in all at 3.19 Å. The real crystal's pattern can be another.", "It is an altermagnet, of d-wave type. No translation or inversion takes one spin's atoms to the other's, but a mirror does. So the two spins' bands are split, with a sign that changes across two surfaces through Γ. Of the orders that were searched, the best that isn't an altermagnet lies within 0.5 meV per Ni of it, which is too close to rank. That compares the best order of each sort on the structure and k-points of the search's rougher runs, and so leaves out what each gains by relaxing. The two oppose about the same shares of the near pairs of spins, so a list of orders by those shares may show them as one. An order that alternates from cell to cell is no altermagnet. For each of the 5 distinct ways to double the cell, the one that is most like this order was also run, with no atom moved from this order's own relaxed structure. The lowest of those, which alternates across the (001) planes, lies within 0.5 meV per Ni of it, which is too close to rank. The energy that is given for the best other order counts the lowest of the doubled cells too.", "The splittings leave out spin–orbit coupling, and are between each band and the same band of the other spin at its k-point. A mean splitting is over a mesh of 1,009 k-points that is skewed to keep off the planes where symmetry allows no splitting. The largest splitting found in the top 1 eV of the filled states is 0.33 eV, between −1.25 and −0.93 eV from the valence top, at a point near k = (0.24, 0.47, 0.19). Bands are paired in order of energy, which understates a splitting where they cross. Here k is in the reciprocal axes of the conventional cell."]}, "run_times": {"this_property": ["r²SCAN+U+rVV10 single point with band energies (11 atoms, 240 k-points, bands at 504 k-points, spin-polarised): 81 s on 16 vCPUs (AMD EPYC).", "r²SCAN+U+rVV10 single point, 6 runs (spin-polarised): from 17 s to 26 s (both of those: 22 atoms, 72 k-points) on 16 vCPUs (AMD EPYC), summing to 2.0 min.", "Together these used 54 vCPU-minutes."]}}